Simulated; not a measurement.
{"formula": "Ba4SrCa4", "space_group": "I4/mmm", "property": "electric field gradients and quadrupole couplings", "method": {"name": "r²SCAN", "program": "dft", "known_error": "In our tests on 74 crystals, none a known magnet or with a U, 83 quadrupole couplings lay typically 10% from the measured ones, but small ones can be far off, and in four salts with nearly degenerate d orbitals Fe's Mössbauer splittings were mostly 1.6 to 3 times too large."}, "notes": ["The gradients are for atoms at rest. Vzz is the tensor's principal value of largest size. A coupling is the size of eQVzz/h, for the isotope's tabulated quadrupole moment Q (Stone, IAEA, INDC(NDS)-0833, 2021)."], "caution": "Some of these results are doubtful; see the notes after them.", "structure": {"cell": {"a": 12.674, "c": 6.176}, "sites": [["Ba", "8i", 0.3244, 0, 0], ["Sr", "2a", 0, 0, 0], ["Ca", "8h", 0.339, 0.339, 0]], "relaxed_in": "r²SCAN", "starting_structure": "a calculated one from the Alexandria database"}, "values": {"sites": {"Ba": {"Vzz_1e21_V_per_m2": 1.46, "asymmetry": 0.82, "Vzz_axis": "at right angles to c", "isotope": "137Ba", "quadrupole_coupling_size_MHz": 8.34, "highest_NQR_line_MHz": 4.61}, "Sr": {"Vzz_1e21_V_per_m2": -3.15, "asymmetry": 0.04, "isotope": "87Sr", "quadrupole_coupling_size_MHz": 23.2, "highest_NQR_line_MHz": 3.87}, "Ca": {"Vzz_1e21_V_per_m2": -0.27, "asymmetry": 0.36, "isotope": "43Ca", "quadrupole_coupling_size_MHz": 0.268, "highest_NQR_line_MHz": 0.057}}}, "ground_state": {"method": "r²SCAN", "program": "dft", "energy_above_hull_meV_per_atom": 45, "magnetic_order": "antiferromagnetic"}, "notes_on_the_results": {"notes": ["The run for the nuclei lost most of the crystal's weak moments, so its values aren't those of the magnetic state.", "At Sr and Ca, a coarser mesh of k-points may change the gradient by up to a quarter, or by 0.04 × 10²¹ V/m² where it is small.", "Where the asymmetry is near 1, Vzz's sign and axis say little.", "The remaining notes are on the crystal's structure and ground state.", "Only some starts reach its moments, and DFT often gives such a metal moments that the real one lacks, so this one's may not be real.", "In its magnetic order, a distortion strains the crystal by up to 0.3% and shifts atoms by up to 0.01 Å, which is averaged out in the structure that is given."]}, "run_times": {"this_property": ["r²SCAN single point with electric field gradients, 2 runs (18 atoms, spin-polarised): 5.2 min (100 k-points) and 9.1 min (200 k-points) on 16 vCPUs (AMD EPYC)."]}}